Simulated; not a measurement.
{"material": "amorphous SiO₂/largely crystalline HfO₂ with an oxide layer of 75% Sc and 25% Ge", "family": "dipole layers between amorphous silica and largely crystalline hafnia", "design": {"dopant": "Ge", "codopant": "Sc", "share": 75}, "added_cations_1e14_per_cm2": {"Ge": 1.81, "Sc": 5.44}, "method": "Learned potentials made this structure. NEP89 quenched the two films, and PET-MAD relaxed them, and then, with every mass set to 25 u, melted the middle of the stack at 5000 K, held it at 3200 K for 4.5 ps, cooled it to 1400 K in 9 ps and then to 100 K, and relaxed it. r²SCAN at 500 eV (PAW, Γ point, dipole correction) then relaxed it for up to 12 steps, towards 0.12 eV/Å. Atoms tagged 0 stayed where the potentials put them, and those tagged 2 moved as one body. The undoped stacks' and crystalline oxides' values were calculated beforehand in the DFT code, with the same PAW files. A threshold shift is the vacuum step of a blank, which is the same stack with a layer of HfO₂, less this stack's.", "check_against_measurements": "This method missed its check: for six elements, differences between mean shifts were 0.32 V off, where 0.25 was allowed and predicting no change gives 0.44. That supports a large change's direction, and not its size. The other quantities are unchecked. No measured shift was compared for Ge. Measured with Sc alone, in other stacks: −0.05 V for a whole film of its oxide, with fixed charge taken out (Adachi et al., ECS Transactions 11(4), 157, 2007).", "limits": "There is no silicon channel, gate metal or fixed charge, and the layer was put at the interface by hand. The potentials have no explicit long-range electrostatics. PET-MAD's energies favour large dipoles more than r²SCAN's do, so it probably exaggerates differences between layers. The slab's free faces can set its gap. The melt's height is fixed by an assumed volume for each oxide, which the added thickness mostly repeats.", "note": "This is one small glass. Its step scatters from glass to glass by 0.6 to 1.2 V, depending on the layer, so only the mean of many is a prediction. A state's shares are as the DFT code divides it among the atoms, and another division would give other shares.", "zero_of_the_shifts": "The blank only adds HfO₂ to HfO₂, which should shift nothing, yet its vacuum step lies 0.26 ± 0.05 V from that of the stack with no layer, for an unknown cause. So the zero of these shifts is unsure by about that much, and those from the blank were mostly more negative than the measured ones. This layer's mean shift is negative from the blank and positive from the stack with no layer, so the calculation doesn't show which way it moves a threshold.", "threshold_shift_of_all_cells_V": {"mean": -0.05, "standard_error": 0.074, "cells": 128, "mean_from_the_stack_with_no_layer": 0.215}, "r2SCAN": {"vacuum_step_hafnia_less_silica_eV": -1.903, "slab_gap_eV": 3.726, "highest_filled_state_shares": {"O": 0.95, "Si": 0.03, "Hf": 0.01, "Sc": 0.02, "Ge": 0.0}, "lowest_empty_state_shares": {"O": 0.53, "Si": 0.0, "Hf": 0.31, "Sc": 0.01, "Ge": 0.14}, "threshold_shift_V": 0.637, "largest_force_left_eV_per_angstrom": 0.071, "dopants": {"Ge": {"effective_coordination_number": 4.42, "oxygen_bond_angstrom": 1.808, "share_of_its_oxygens_on_Si": 0.25, "share_of_its_oxygens_on_Hf": 0.62}, "Sc": {"effective_coordination_number": 5.03, "oxygen_bond_angstrom": 2.083, "share_of_its_oxygens_on_Si": 0.54, "share_of_its_oxygens_on_Hf": 0.54}}, "Si_O_Si_bridges": 39, "oxygens_on_one_Si": 18, "O_O_bonds": 0}, "structure_from_the_learned_potentials": {"cell_angstrom": [10.5, 10.5, 29.0], "elements": "O O Si O O O O O O Si Si O Si Si Si O O O Si O O O Si O O O Si Si O O Si O O O Si O Si O O Si O O O O O Si O Si O Si Si O O Si Si Si O O O O O Si O O O O Si Si O O O O Hf O O Hf Hf O O Hf O O O Hf O O O O O O O O O Hf O O O Hf Hf O O Hf O Hf O O Hf O Hf O Hf O O O Hf O Hf Hf O O O O O Hf Hf O Hf Hf Hf Hf O O O O O O Hf O O O O Hf O O O O Sc Sc Sc Sc O Ge O O O O Sc Ge O O O O Sc O O", "tags": "011110111000001011111011111000010110111000100010011000110110111011010101211221211111222112112222112221111222212121111222221121121111112211222222111111111111111111111", "positions_angstrom": [[4.499, 5.243, 8.22], [1.893, 3.017, 10.041], [4.436, 9.944, 12.671], [7.683, 5.788, 14.727], [1.697, 8.302, 11.615], [5.368, 9.921, 8.05], [3.329, 0.346, 11.976], [8.956, 10.469, 10.068], [10.157, 5.42, 11.085], [0.792, 3.009, 8.871], [7.914, 2.068, 6.596], [8.447, 5.785, 8.73], [2.76, 0.124, 5.856], [0.438, 2.083, 6.086], [9.014, 6.244, 10.224], [2.792, 8.955, 5.442], [5.788, 2.696, 12.707], [9.444, 7.805, 10.043], [5.221, 3.041, 14.223], [7.833, 6.117, 11.315], [9.088, 9.134, 12.365], [0.823, 3.657, 5.701], [6.601, 7.156, 11.405], [5.915, 1.248, 10.073], [7.084, 8.59, 10.793], [7.932, 1.878, 11.509], [2.608, 3.843, 11.25], [3.788, 9.513, 8.243], [1.086, 4.467, 8.152], [6.609, 2.054, 5.591], [2.963, 7.455, 6.273], [5.56, 6.501, 10.369], [4.731, 3.863, 5.966], [4.371, 1.766, 14.747], [4.305, 5.712, 9.768], [4.02, 1.155, 5.437], [3.037, 8.216, 10.763], [0.415, 4.477, 13.836], [6.229, 7.189, 12.982], [8.201, 5.135, 7.273], [9.337, 1.757, 5.843], [6.716, 5.608, 6.704], [10.498, 1.303, 11.753], [8.079, 3.522, 7.3], [2.84, 0.066, 7.475], [6.01, 0.874, 8.466], [4.01, 4.369, 10.641], [5.057, 2.26, 6.124], [9.622, 5.495, 6.502], [9.309, 1.457, 10.703], [6.36, 1.502, 11.662], [3.342, 8.028, 7.75], [1.396, 0.926, 5.396], [5.08, 5.308, 6.691], [0.461, 5.522, 12.523], [0.919, 0.023, 15.3], [7.493, 1.018, 7.787], [2.566, 2.794, 12.486], [4.164, 8.404, 12.007], [1.676, 6.366, 6.29], [9.067, 4.359, 16.641], [6.712, 7.14, 14.531], [9.85, 2.607, 9.632], [4.261, 6.503, 5.893], [3.373, 9.451, 9.782], [6.644, 5.135, 17.532], [0.707, 5.04, 6.64], [8.685, 9.044, 10.826], [0.707, 1.94, 7.668], [3.11, 6.78, 10.014], [5.08, 1.998, 7.737], [3.914, 9.58, 14.193], [9.114, 4.692, 22.065], [5.464, 7.399, 19.324], [6.399, 3.358, 15.398], [3.863, 2.105, 23.171], [7.363, 2.106, 23.173], [0.159, 2.737, 17.959], [5.612, 6.054, 23.546], [3.744, 5.884, 15.992], [2.028, 10.19, 19.943], [0.007, 8.01, 18.634], [3.904, 4.696, 17.88], [9.282, 9.016, 17.343], [0.359, 8.828, 21.789], [9.115, 3.25, 23.595], [3.862, 8.828, 21.786], [7.498, 2.707, 18.048], [7.669, 10.305, 17.914], [3.866, 6.106, 21.587], [4.167, 4.302, 14.424], [2.307, 6.716, 14.973], [7.357, 8.826, 21.788], [9.107, 9.94, 22.072], [7.36, 6.108, 21.587], [9.108, 0.806, 23.545], [0.689, 5.42, 17.796], [0.498, 6.351, 19.503], [5.61, 9.944, 22.075], [7.367, 3.578, 21.779], [2.112, 3.247, 23.589], [0.357, 1.12, 19.494], [5.656, 9.697, 16.329], [4.101, 0.238, 16.04], [9.013, 5.09, 19.514], [0.363, 6.108, 21.586], [5.615, 4.694, 22.064], [5.611, 0.809, 23.552], [0.359, 7.351, 23.175], [5.622, 2.167, 19.76], [3.861, 7.352, 23.175], [3.889, 9.824, 18.15], [9.107, 8.496, 23.6], [5.58, 4.874, 19.866], [5.532, 3.343, 18.222], [9.145, 10.346, 20.036], [7.12, 6.182, 19.304], [0.361, 2.104, 23.169], [2.11, 6.052, 23.542], [3.865, 3.576, 21.777], [2.111, 0.805, 23.542], [0.359, 0.857, 21.586], [10.047, 7.582, 16.047], [7.513, 1.061, 19.526], [7.357, 7.352, 23.176], [7.726, 7.741, 18.187], [1.931, 3.786, 18.078], [2.11, 9.939, 22.07], [6.014, 9.08, 18.156], [2.006, 8.985, 18.317], [7.674, 8.356, 14.917], [5.837, 10.158, 19.87], [2.106, 4.9, 19.87], [1.37, 1.499, 14.748], [3.868, 0.857, 21.588], [2.11, 8.495, 23.598], [3.793, 6.254, 19.366], [9.866, 10.184, 15.643], [7.358, 0.858, 21.589], [0.363, 3.577, 21.775], [5.608, 8.499, 23.604], [2.114, 4.691, 22.064], [9.111, 6.054, 23.544], [5.613, 3.252, 23.59], [2.121, 9.962, 16.284], [1.967, 5.192, 11.951], [2.311, 8.125, 13.484], [1.606, 0.88, 12.611], [3.913, 0.94, 19.465], [2.142, 3.38, 14.35], [0.335, 10.316, 17.988], [7.462, 4.645, 15.994], [1.049, 9.644, 13.904], [4.326, 1.886, 17.486], [2.217, 2.162, 19.284], [3.274, 7.18, 17.551], [9.526, 8.561, 14.129], [9.099, 3.534, 18.343], [5.903, 0.119, 12.451], [5.397, 6.828, 15.455], [0.234, 6.892, 13.41], [9.155, 2.386, 19.814], [0.415, 5.855, 15.58], [2.204, 7.479, 19.787], [2.087, 4.323, 16.095]]}, "structure_after_r2SCAN": {"cell_angstrom": [10.5, 10.5, 29.0], "elements": "O O Si O O O O O O Si Si O Si Si Si O O O Si O O O Si O O O Si Si O O Si O O O Si O Si O O Si O O O O O Si O Si O Si Si O O Si Si Si O O O O O Si O O O O Si Si O O O O Hf O O Hf Hf O O Hf O O O Hf O O O O O O O O O Hf O O O Hf Hf O O Hf O Hf O O Hf O Hf O Hf O O O Hf O Hf Hf O O O O O Hf Hf O Hf Hf Hf Hf O O O O O O Hf O O O O Hf O O O O Sc Sc Sc Sc O Ge O O O O Sc Ge O O O O Sc O O", "tags": "011110111000001011111011111000010110111000100010011000110110111011010101211221211111222112112222112221111222212121111222221121121111112211222222111111111111111111111", "positions_angstrom": [[4.499, 5.243, 8.22], [1.991, 2.955, 9.933], [4.654, 9.826, 12.542], [7.834, 5.597, 14.433], [1.835, 8.241, 11.584], [5.368, 9.921, 8.05], [3.597, 0.286, 11.873], [9.115, 10.392, 9.924], [10.289, 5.293, 10.949], [0.792, 3.009, 8.871], [7.914, 2.068, 6.596], [8.447, 5.785, 8.73], [2.76, 0.124, 5.856], [0.438, 2.083, 6.086], [9.152, 6.189, 10.161], [2.792, 8.955, 5.442], [5.98, 2.603, 12.597], [9.635, 7.731, 9.952], [5.383, 2.934, 14.076], [8.028, 6.127, 11.318], [9.196, 9.06, 12.229], [0.823, 3.657, 5.701], [6.761, 7.124, 11.313], [5.981, 1.209, 10.064], [7.234, 8.52, 10.611], [8.097, 1.714, 11.468], [2.747, 3.73, 11.135], [3.788, 9.513, 8.243], [1.086, 4.467, 8.152], [6.609, 2.054, 5.591], [2.963, 7.455, 6.273], [5.727, 6.386, 10.334], [4.731, 3.863, 5.966], [4.487, 1.684, 14.565], [4.43, 5.647, 9.77], [4.02, 1.155, 5.437], [3.144, 8.154, 10.697], [0.546, 4.31, 13.682], [6.395, 7.234, 12.889], [8.201, 5.135, 7.273], [9.337, 1.757, 5.843], [6.716, 5.608, 6.704], [10.686, 1.152, 11.606], [8.079, 3.522, 7.3], [2.84, 0.066, 7.475], [6.01, 0.874, 8.466], [4.165, 4.275, 10.599], [5.057, 2.26, 6.124], [9.622, 5.495, 6.502], [9.447, 1.351, 10.624], [6.524, 1.386, 11.607], [3.342, 8.028, 7.75], [1.396, 0.926, 5.396], [5.08, 5.308, 6.691], [0.583, 5.376, 12.39], [1.106, -0.12, 15.129], [7.493, 1.018, 7.787], [2.731, 2.634, 12.317], [4.348, 8.316, 11.852], [1.676, 6.366, 6.29], [9.34, 4.197, 16.341], [6.934, 7.016, 14.398], [9.884, 2.608, 9.646], [4.261, 6.503, 5.893], [3.346, 9.438, 9.763], [6.96, 4.988, 17.279], [0.707, 5.04, 6.64], [8.834, 8.973, 10.679], [0.707, 1.94, 7.668], [3.239, 6.712, 9.998], [5.08, 1.998, 7.737], [4.102, 9.43, 14.04], [9.417, 4.46, 21.754], [5.741, 7.209, 19.003], [6.537, 3.214, 15.299], [4.166, 1.873, 22.86], [7.666, 1.874, 22.862], [0.453, 2.566, 17.673], [5.915, 5.822, 23.234], [3.97, 5.704, 15.746], [2.329, 9.988, 19.656], [0.304, 7.838, 18.411], [4.209, 4.543, 17.588], [9.546, 8.851, 17.142], [0.662, 8.596, 21.478], [9.418, 3.018, 23.284], [4.165, 8.595, 21.475], [7.802, 2.536, 17.752], [7.916, 10.146, 17.614], [4.17, 5.874, 21.276], [4.38, 4.221, 14.195], [2.507, 6.533, 14.762], [7.66, 8.594, 21.476], [9.41, 9.708, 21.761], [7.664, 5.876, 21.276], [9.411, 0.574, 23.234], [0.974, 5.221, 17.533], [0.803, 6.166, 19.222], [5.913, 9.712, 21.764], [7.67, 3.345, 21.468], [2.415, 3.015, 23.277], [0.648, 0.932, 19.206], [5.92, 9.663, 16.042], [4.299, 0.104, 15.825], [9.306, 4.882, 19.22], [0.666, 5.876, 21.274], [5.918, 4.462, 21.753], [5.914, 0.577, 23.24], [0.662, 7.119, 22.864], [5.922, 1.965, 19.426], [4.164, 7.12, 22.864], [4.161, 9.657, 17.852], [9.41, 8.264, 23.288], [5.878, 4.673, 19.57], [5.831, 3.174, 17.902], [9.427, 10.104, 19.711], [7.407, 6.009, 19.025], [0.664, 1.872, 22.858], [2.414, 5.82, 23.23], [4.168, 3.344, 21.466], [2.414, 0.573, 23.231], [0.662, 0.625, 21.275], [10.347, 7.446, 15.857], [7.797, 0.87, 19.219], [7.66, 7.119, 22.865], [8.011, 7.581, 17.952], [2.245, 3.577, 17.818], [2.414, 9.707, 21.759], [6.282, 8.906, 17.824], [2.284, 8.775, 18.046], [7.949, 8.152, 14.877], [6.12, 9.946, 19.563], [2.41, 4.694, 19.582], [1.553, 1.347, 14.573], [4.172, 0.625, 21.277], [2.414, 8.263, 23.287], [4.088, 6.07, 19.084], [10.053, 10.048, 15.456], [7.661, 0.625, 21.278], [0.666, 3.345, 21.464], [5.911, 8.266, 23.293], [2.418, 4.459, 21.753], [9.414, 5.822, 23.232], [5.916, 3.02, 23.279], [2.346, 9.764, 16.034], [2.097, 5.06, 11.849], [2.536, 8.016, 13.406], [1.806, 0.688, 12.424], [4.194, 0.761, 19.174], [2.296, 3.206, 14.149], [0.633, 10.152, 17.709], [7.717, 4.481, 15.734], [1.22, 9.512, 13.73], [4.493, 1.775, 17.246], [2.484, 1.968, 19.051], [3.504, 7.019, 17.298], [9.735, 8.43, 13.945], [9.393, 3.358, 18.049], [6.13, -0.011, 12.4], [5.643, 6.699, 15.343], [0.346, 6.734, 13.269], [9.446, 2.177, 19.521], [0.616, 5.681, 15.395], [2.501, 7.282, 19.536], [2.356, 4.144, 15.862]]}, "run_times": ["melt and quench of 2 cells with the learned potential PET-MAD, 64 runs (165 atoms): 1,991 to 5,880 s each on 4 vCPUs (AMD EPYC, Intel Xeon).", "r²SCAN relaxation, 128 runs (165 atoms): 129 to 1,307 s each on 16 vCPUs (AMD EPYC, Intel Xeon).", "HSE06 single point, 4 runs (165 atoms): 437 to 1,139 s each on 16 vCPUs (AMD EPYC, Intel Xeon)."]}